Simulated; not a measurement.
{"material": "Pd5GaAs", "space_group": "P4/mmm (123)", "method": "Plane-wave PAW DFT in our DFT code, on a perfect, fully ordered crystal, which may really be disordered, or stable only at another pressure or temperature. The main method, r²SCAN, relaxed it at 0 K within its space group, and searched its primitive cell for a lower electronic or magnetic state. Its Fermi surface is in r²SCAN, PBEsol, LAK (the meta-GGA of Lebeda, Aschebrock and Kümmel), HSE06 and r²SCAN with spin–orbit coupling, all from that structure and any moments, with no further search. Spin–orbit coupling is left out unless it's named. The interpolated bands were cut into sheets at a row of energies, for a thermal mean at 295 K, and Chambers's formula was summed over the electrons' semiclassical orbits on them, without magnetic breakdown. Except in any section on phonons, the scattering isn't calculated. Every state is assumed to have either the same mean free path λ or the same relaxation time, whose size then cancels from the weak-field Hall coefficient.", "definitions": "The Hall tensor R is that of E = (R B) × J, and is negative for electrons. Its mean is a third of its trace. The Hall density is 1/|eR|, from that mean, and counts the carriers only for a single round pocket. ρλ is the resistivity times an equal path, and its mean is that of the mean conductivity. The Hall mobility is the size of the mean R over the mean resistivity, so in an anisotropic metal it mixes directions. It's left out where the anisotropy is extreme, or puts it above the mobility for every choice of axes. The ballistic conductance is per area of the named plane. x lies along a, y in the plane of a and b, and z at right angles to both.", "tests": "Our tests, as shares of a Hall tensor's largest component (or of 0.5e-10 m³/C, if that is more), for assumed scattering: in the main method, finer meshes and sheets moved about 4,000 metals' tensors at 0 K by a median 0.3%, about one in 100 by over 10%, and the worst by 56%. Our own sum over the triangles stands in for the orbits where the usual sheets failed, where ρλ differs over tenfold between directions, or where the tensors at 0 and 295 K lie very far apart. In PBEsol, VASP with BoltzTraP2 repeated 131 cells of up to 8 atoms within a median 2.5% for equal paths and 5% for equal times, though a tenth were over about 20% off, and the worst 73%. The finer settings moved the mean transverse magnetoresistance at 100 T nm by a median 0.3% of itself and up to 20%, where it's over 0.001%. HSE06's k-mesh is twice as coarse as the others', and neither it nor the phonons' meshes were tested.", "lab_check": "Our Hall coefficients missed their lab check, which was fixed beforehand for equal paths. In 15 nonmagnetic compounds at room temperature, two of them silicides and none an aluminide, the main method's differed from the measured ones by a median 59%, with one sign wrong, and 5 of 14 elements' signs were wrong too. For equal times the compounds' differed by 57%, with no sign wrong. With the phonons' own scattering they differed by 39%, with no sign wrong, in the 14 that gave a value. Most of the measurements are of films or were read off figures, and three doubtful ones were left out. Other studies of three of our worst misses, which we looked for only afterwards, differ from those used by up to tenfold and lie nearer to ours, so these figures may overstate our errors up to twofold.", "series": ["Crystals in P4/mmm with 1 As, 1+4 Pd and 1 X in the primitive cell: Hall coefficients"], "doubts": ["Some of these results are doubtful; see the notes after them."], "with_the_phonons'_scattering": "Its phonons weren't calculated, so its stability is unchecked too.", "Hall_coefficient_at_295_K_for_assumed_scattering_1e-10_m3_C": {"r²SCAN": {"equal_mean_free_paths": {"field along a": 2.25, "field along c": 0.821, "mean": 1.77}, "equal_relaxation_times": {"field along a": 5.99, "field along c": 1.5, "mean": 4.49}}, "PBEsol": {"equal_mean_free_paths": {"field along a": 0.597, "field along c": -0.722, "mean": 0.157}, "equal_relaxation_times": {"field along a": 4.79, "field along c": 0.028, "mean": 3.2}}, "LAK": {"equal_mean_free_paths": {"field along a": 3.91, "field along c": 1.46, "mean": 3.09}, "equal_relaxation_times": {"field along a": 7.23, "field along c": 2.69, "mean": 5.72}}, "HSE06": {"equal_mean_free_paths": {"field along a": 3.07, "field along c": 0.144, "mean": 2.1}, "equal_relaxation_times": {"field along a": 6.18, "field along c": 1.35, "mean": 4.57}}, "r²SCAN with spin–orbit coupling": {"equal_mean_free_paths": {"field along a": 2.21, "field along c": 0.36, "mean": 1.59}, "equal_relaxation_times": {"field along a": 5.84, "field along c": 1.14, "mean": 4.27}}}, "its_mean_for_equal_paths": {"sign": "All 5 methods with a value have it positive, though they share that assumption.", "range_across_methods_1e-10_m3_C": 2.93, "as_percent_of_their_mean_size": 170.0}, "from_that_mean": {"r²SCAN": {"sign": "as of holes", "Hall_density_1e22_per_cm3": 3.52, "Hall_density_per_atom": 0.542, "Hall_mobility_for_each_nm_of_path_cm2_V_s": 0.475}, "PBEsol": {"sign": "as of holes", "Hall_density_1e22_per_cm3": 39.7, "Hall_density_per_atom": 6.11, "Hall_mobility_for_each_nm_of_path_cm2_V_s": 0.0401}, "LAK": {"sign": "as of holes", "Hall_density_1e22_per_cm3": 2.02, "Hall_density_per_atom": 0.311, "Hall_mobility_for_each_nm_of_path_cm2_V_s": 0.9}, "HSE06": {"sign": "as of holes", "Hall_density_1e22_per_cm3": 2.98, "Hall_density_per_atom": 0.459, "Hall_mobility_for_each_nm_of_path_cm2_V_s": 0.536}, "r²SCAN with spin–orbit coupling": {"sign": "as of holes", "Hall_density_1e22_per_cm3": 3.92, "Hall_density_per_atom": 0.604, "Hall_mobility_for_each_nm_of_path_cm2_V_s": 0.425}}, "by_band_in_r²SCAN_for_equal_paths": {"about": "The bands near the Fermi level, upwards in energy, but for those with next to no part. Two that a screw axis sticks together on a face of the zone count as one.", "bands": [{"percent_of_the_conductivity": 6.4, "part_of_the_mean_Hall_coefficient_1e-10_m3_C": 5.18}, {"percent_of_the_conductivity": 45.0, "part_of_the_mean_Hall_coefficient_1e-10_m3_C": 7.7}, {"percent_of_the_conductivity": 47.7, "part_of_the_mean_Hall_coefficient_1e-10_m3_C": -9.7}, {"percent_of_the_conductivity": 0.9, "part_of_the_mean_Hall_coefficient_1e-10_m3_C": -1.4}]}, "magnetoresistance": {"about": "The rise of the resistivity in a field, in % and to no finer than 0.001, for equal paths. It depends only on the field times the path. A mean is over fields and currents along x, y and z. These values have no lab check.", "transverse_mean": {"r²SCAN": {"100 T nm": 1.5, "1000 T nm": 45.0}, "PBEsol": {"100 T nm": 1.3, "1000 T nm": 44.0}, "LAK": {"100 T nm": 1.8, "1000 T nm": 48.0}, "HSE06": {"100 T nm": 1.4, "1000 T nm": 43.0}, "r²SCAN with spin–orbit coupling": {"100 T nm": 1.4, "1000 T nm": 44.0}}, "longitudinal_mean": {"r²SCAN": {"100 T nm": 0.32, "1000 T nm": 8.8}, "PBEsol": {"100 T nm": 0.3, "1000 T nm": 8.6}, "LAK": {"100 T nm": 0.45, "1000 T nm": 9.3}, "HSE06": {"100 T nm": 0.35, "1000 T nm": 7.7}, "r²SCAN with spin–orbit coupling": {"100 T nm": 0.3, "1000 T nm": 8.8}}, "in_r²SCAN_at_100_T_nm": {"field along x": {"current along x": 0.4, "current along y": 1.8, "current along z": 1.3}, "field along y": {"current along x": 1.8, "current along y": 0.4, "current along z": 1.3}, "field along z": {"current along x": 1.2, "current along y": 1.2, "current along z": 0.16}}}, "Fermi_surface": {"r²SCAN": {"rho_lambda_1e-16_ohm_m2": {"along a": 41.1, "along c": 31.6, "mean": 37.3}, "mean_speed_1e5_m_s": 7.23, "ballistic_conductance_1e15_S_m2": {"(001)": 0.228, "(100)": 0.188, "(110)": 0.196, "(101)": 0.197, "(111)": 0.194}}, "PBEsol": {"rho_lambda_1e-16_ohm_m2": {"along a": 43.9, "along c": 32.4, "mean": 39.2}, "mean_speed_1e5_m_s": 6.98, "ballistic_conductance_1e15_S_m2": {"(001)": 0.22, "(100)": 0.177, "(110)": 0.184, "(101)": 0.187, "(111)": 0.184}}, "LAK": {"rho_lambda_1e-16_ohm_m2": {"along a": 37.2, "along c": 29.8, "mean": 34.4}, "mean_speed_1e5_m_s": 7.26, "ballistic_conductance_1e15_S_m2": {"(001)": 0.244, "(100)": 0.206, "(110)": 0.214, "(101)": 0.215, "(111)": 0.213}}, "HSE06": {"rho_lambda_1e-16_ohm_m2": {"along a": 41.7, "along c": 34.9, "mean": 39.1}, "mean_speed_1e5_m_s": 8.49, "ballistic_conductance_1e15_S_m2": {"(001)": 0.212, "(100)": 0.182, "(110)": 0.19, "(101)": 0.19, "(111)": 0.187}}, "r²SCAN with spin–orbit coupling": {"rho_lambda_1e-16_ohm_m2": {"along a": 41.4, "along c": 31.5, "mean": 37.4}, "mean_speed_1e5_m_s": 7.13, "ballistic_conductance_1e15_S_m2": {"(001)": 0.227, "(100)": 0.187, "(110)": 0.195, "(101)": 0.197, "(111)": 0.193}}}, "at_0_K": {"Hall_coefficient_1e-10_m3_C": {"r²SCAN": {"equal_mean_free_paths": {"field along a": 2.42, "field along c": 0.852, "mean": 1.9}, "equal_relaxation_times": {"field along a": 6.05, "field along c": 1.42, "mean": 4.5}}}, "largest_change_of_a_component_with_finer_meshes_and_sheets_in_r²SCAN": {"equal_mean_free_paths": {"1e-10_m3_C": 0.006, "percent_of_the_largest_component": 0.2}, "equal_relaxation_times": {"1e-10_m3_C": 0.009, "percent_of_the_largest_component": 0.2}}}, "copper_calculated_likewise": {"Hall_coefficient_at_295_K_1e-10_m3_C": {"with_the_phonons'_scattering": {"r²SCAN": -0.399, "PBEsol": -0.389, "RPBE": -0.477}, "equal_mean_free_paths": {"r²SCAN": -0.357, "PBEsol": -0.358, "LAK": -0.35, "HSE06": -0.375}, "equal_relaxation_times": {"r²SCAN": -0.452, "PBEsol": -0.453, "LAK": -0.444, "HSE06": -0.472}}, "transverse_magnetoresistance_at_100_T_nm_percent": {"r²SCAN": 0.027, "PBEsol": 0.027, "LAK": 0.027, "HSE06": 0.028}}, "structure_in_r²SCAN": {"conventional_cell": {"lengths_A": [3.9579, 3.9579, 6.8843], "angles_deg": [90.0, 90.0, 90.0]}, "primitive_vectors_A": [[3.9579, 0.0, 0.0], [0.0, 3.9579, 0.0], [0.0, 0.0, 6.8843]], "fractional_sites": [["Pd", 0.0, 0.0, 0.0], ["Pd", 0.0, 0.5, 0.2786], ["Pd", 0.5, 0.0, 0.2786], ["Pd", 0.0, 0.5, 0.7214], ["Pd", 0.5, 0.0, 0.7214], ["Ga", 0.5, 0.5, 0.0], ["As", 0.0, 0.0, 0.5]]}, "notes_on_the_results": {"doubts": ["In r²SCAN its bands' parts of the mean Hall coefficient for equal paths nearly cancel, so unequal scattering could change even its sign."]}, "run_times": ["r²SCAN relaxation of the crystal, with a search for lower electronic states, in our DFT code (7 atoms): 49 s on 32 vCPUs (AMD EPYC).", "r²SCAN Fermi sheets at 295 K, with their orbits in a magnetic field, in our DFT code (7 atoms): 43 s on 16 vCPUs (AMD EPYC).", "r²SCAN Fermi sheets at 0 K, with their orbits in a magnetic field, in our DFT code, 2 runs (7 atoms): 22 to 29 s each on 16 vCPUs (AMD EPYC, Intel Xeon).", "PBEsol Fermi sheets at 295 K, with their orbits in a magnetic field, in our DFT code (7 atoms): 62 s on 16 vCPUs (Intel Xeon).", "LAK Fermi sheets at 295 K, with their orbits in a magnetic field, in our DFT code (7 atoms): 75 s on 16 vCPUs (AMD EPYC).", "HSE06 Fermi sheets at 295 K, with their orbits in a magnetic field, in our DFT code (7 atoms): 138 s on 16 vCPUs (AMD EPYC 9755).", "r²SCAN with spin–orbit coupling Fermi sheets at 295 K, with their orbits in a magnetic field, in our DFT code (7 atoms): 93 s on 16 vCPUs (AMD EPYC)."]}